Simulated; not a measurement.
{"formula": "AgZr4S8", "space_group": "F-43m", "property": "orbital make-up of the electronic states", "method": {"name": "r²SCAN, with Löwdin's projections of the states", "program": "our DFT code", "known_error": "In our tests on 61 crystals, our DFT code and VASP agreed within 0.05 eV on a centre and 1 point on a share nine times in ten, but another choice of orbitals often changes a share by 10 to 60% of itself, and typically moves a centre by 0.1 eV, or by 0.3 for an early metal's d and 0.7 for a metal's p."}, "notes": ["Our DFT code projects the states on free atoms' orbitals, made orthogonal by Löwdin's method, and our own script averages over energy, so counts and shares are approximate.", "A shell's centre is the mean energy of the middle 80% of its filled states, over all its element's atoms, and its marks are the means around their 10% and 90% points. Its count includes its share of the bonds, so a formally empty shell has one too.", "Energies are from the Fermi level, and states are counted down to −12 eV, or −17 for Zr 4d and S 3p. A shell may have gaps between its marks, so its centre is a mean and needn't be a level. Weight in a distant band can pull a mark far out, and the centre too.", "Densities of states are of both spins, and are converged to about 5%, except beside narrow peaks and in dips. Those at the Fermi level are averaged over about 0.1 eV, so beside a steep edge they take in its tail.", "The rest of the states lies in shells that aren't named, such as most elements' outer s, or in no orbital, as between the atoms. Most metals' empty p shells aren't projected on, so their neighbours' counts and shares take in part of that weight."], "structure": {"cell": {"a": 10.634}, "sites": [["Ag", "4a", 0, 0, 0], ["Zr", "16e", 0.3779, 0.3779, 0.3779], ["S", "16e", 0.1341, 0.1341, 0.1341], ["S", "16e", 0.619, 0.619, 0.619]], "relaxed_in": "r²SCAN", "starting_structure": "a calculated one from the Alexandria database"}, "values": {"filled_shells": {"Ag 4d": {"electrons_per_atom": 9.8, "centre_eV": -4.47, "lower_mark_eV": -5.8, "upper_mark_eV": -2.5}, "Zr 4d": {"electrons_per_atom": 2.6, "centre_eV": null, "lower_mark_eV": null, "upper_mark_eV": -1.7}, "S 3p": {"electrons_per_atom": 4.7, "centre_eV": -4.0, "lower_mark_eV": -5.7, "upper_mark_eV": -2.4}}, "states_at_the_fermi_level_per_eV_per_atom": 0.31, "mean_states_per_eV_per_atom_in_ranges_from_the_fermi_level": {"−1.5 to 0 eV": 0.052, "−0.3 to 0 eV": 0.19, "0 to 0.3 eV": 0.51, "0 to 1.5 eV": 0.59}, "shares_at_the_fermi_level_percent": {"Zr 4d": 80, "S 3p": 13, "the rest": 6}, "states_at_the_fermi_level_per_eV_per_atom_of_its_element": {"Ag 4d": 0.016, "Zr 4d": 0.81, "S 3p": 0.066}}, "ground_state": {"method": "r²SCAN", "program": "our DFT code", "energy_above_hull_meV_per_atom": 19, "magnetic_order": "none"}, "notes_on_the_results": {"notes": ["Part of Zr 4d lies far down, among the s bands, which pull its lower mark down to −11.1 eV, and can pull its centre too, which comes out at −4.63 eV, so neither is given as a value.", "Within 1.5 eV of the Fermi level the density of states, per eV and atom and averaged over about 0.1 eV, is highest (0.91) at +1.10 eV. Unaveraged, it is under 0.002, as in a gap or a very light band, from about −1.48 to −0.63 eV.", "The remaining notes are on the crystal's structure and ground state.", "The ground state's Fermi level lies about 0.7 eV above a gap of about 0.8 eV, with 1 electron between them for every 13 atoms."]}, "run_times": {"this_property": ["Our DFT code, r²SCAN single point with density of states (13 atoms, 6×6×6 k-mesh, 11×11×11 k-mesh for the density of states): 16 s on 16 vCPUs (Intel Xeon)."]}}